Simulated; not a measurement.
{"formula": "Tl3SbS3", "space_group": "R3m", "property": "Bader charges", "method": {"name": "r²SCAN+rVV10, with Bader's analysis of the density", "program": "our DFT code", "known_error": "In our tests on over 100 crystals, our DFT code's and VASP's mean charges of an element differed by 0.01 e in the median, and by about 0.3 e at most, in perchlorates, where our DFT code's match a calculation with all the electrons."}, "notes": ["A Bader charge is not an oxidation state: in a salt it's usually smaller, and in an alloy it also counts how the atoms share the space.", "Our own script averages the atoms' charges, and gives any maximum of the density on a bond between two like atoms of a non-metal or metalloid to those atoms.", "The values leave out spin–orbit coupling.", "The remaining notes are on the crystal's structure and ground state.", "The gap in r²SCAN+rVV10 is typically 20 to 30% too narrow, by our tests.", "With spin–orbit coupling a gap in r²SCAN+rVV10 is usually too narrow, so it needn't be nearer the real one than the gap without."], "structure": {"cell": {"a": 9.525, "c": 7.39}, "sites": [["Tl", "9b", 0.128, 0.872, 0], ["Sb", "3a", 0, 0, 0.5694], ["S", "9b", 0.13, 0.87, 0.411]], "relaxed_in": "r²SCAN+rVV10", "starting_structure": "a calculated one from the Materials Project"}, "values": {"mean_charges_e": {"Tl": 0.55, "Sb": 1.15, "S": -0.94}, "mean_basin_volumes_Å3": {"Tl": 29.2, "Sb": 23.7, "S": 27.4}}, "ground_state": {"method": "r²SCAN+rVV10", "program": "our DFT code", "energy_above_hull_meV_per_atom": 0, "magnetic_order": "none"}, "run_times": {"this_property": ["Our DFT code, r²SCAN+rVV10 single point with Bader charges (7 atoms, 6×6×6 k-mesh): 14 s on 4 vCPUs (AMD EPYC)."]}}